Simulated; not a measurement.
{"formula": "Ti2RhIr5", "space_group": "Amm2", "property": "relaxed structure and formation energy", "method": {"name": "r²SCAN", "program": "dft", "known_error": "On alloys and other crystals with few anions or none in our tests, it missed measured formation enthalpies by 0.05 eV per atom and volumes by 1.5% on average. Its competing phases and elements may have used any of our builds. Put on one zero, their energies agreed within 0.13 meV per atom in nine of ten, but about one magnetic run in fifty ended in another state."}, "notes": ["A learned potential took the relaxation's first steps, and DFT finished it. No distortion of lower symmetry was looked for, except any that an order of spins or orbitals brings, so the crystal may be unstable against one.", "The values with spin–orbit coupling rest on a further run, with no atom moved. All the others leave it out.", "The hull is built from a list of measured and predicted phases of these elements, in the same method. Most of those were relaxed by a learned potential and then loosely by DFT, which in a few left the potential's cell as it was.", "In our tests the cohesive energies of 22 transition metals missed by 0.4 eV per atom on average, and a compound carries its elements' errors in proportion.", "The states at the Fermi level are averaged over about 0.1 eV.", "A label such as Ti1 counts that element's sites, in the structure's order.", "The formation energy is relative to ω-Ti (lower in r²SCAN than its usual form), fcc Rh and fcc Ir."], "values": {"formation_energy_eV_per_atom": -0.717, "energy_above_hull_meV_per_atom": 48, "cohesive_energy_eV_per_atom": 7.02, "band_gap_eV": 0.0, "states_at_fermi_level_per_eV_per_atom": 0.7, "unenhanced_sommerfeld_coefficient_mJ_per_K2_per_mol_of_atoms": 1.66, "density_g_per_cm3": 16.87, "volume_Å3_per_atom": 14.27, "magnetic_order": "none", "formation_energy_with_spin_orbit_eV_per_atom": -0.715, "band_gap_with_spin_orbit_eV": 0.0, "states_at_fermi_level_with_spin_orbit_per_eV_per_atom": 0.8, "dimensions_of_bonding": 3, "is_polar": true, "nearest_neighbours_Å": {"Ir–Ir": 2.7, "Rh–Ir": 2.7, "Ti–Ir": 2.71, "Ti–Rh": 2.71}, "neighbours": {"Ti1": "10 Ir (6 at 2.71, 2 at 2.72 and 2 at 2.76 Å) and 2 Rh at 2.74 Å [anticuboctahedron]", "Ti2": "2 Rh at 2.71 Å and 10 Ir (4 at 2.71 and 6 at 2.74 Å) [anticuboctahedron]", "Rh": "8 Ir (4 at 2.70, 2 at 2.72 and 2 at 2.75 Å) and 4 Ti (2 at 2.71 and 2 at 2.74 Å) [anticuboctahedron]", "Ir1": "8 Ir (4 at 2.71, 2 at 2.73 and 2 at 2.75 Å) and 4 Ti (2 at 2.71 and 2 at 2.74 Å) [anticuboctahedron]", "Ir2": "6 Ir at 2.70 to 2.76 Å, 4 Ti (2 at 2.71, 1 at 2.72 and 1 at 2.76 Å) and 2 Rh at 2.72 and 2.75 Å [anticuboctahedron]", "Ir3": "6 Ir at 2.70 to 2.77 Å, 2 Rh at 2.70 Å and 4 Ti (2 at 2.71 and 2 at 2.74 Å) [anticuboctahedron]"}, "shortest_distances_of_other_pairs_Å": {"Ti–Ti": 3.83}, "lowest_mixture_of_other_formulas": [{"formula": "TiIr3", "space_group": "Pm-3m", "share_of_atoms": 0.5, "formation_energy_eV_per_atom": -0.782, "structure_is_from": "the Materials Project"}, {"formula": "TiRhIr2", "space_group": "P4/mmm", "share_of_atoms": 0.5, "formation_energy_eV_per_atom": -0.749, "structure_is_from": "OQMD"}], "energy_above_that_mixture_meV_per_atom": 48}, "structure": {"cell": {"a": 4.387, "b": 5.49, "c": 9.481}, "sites": [["Ti", "2a", 0, 0, 0], ["Ti", "2b", 0.5, 0, 0.3314], ["Rh", "2a", 0, 0, 0.4991], ["Ir", "2b", 0.5, 0, 0.8321], ["Ir", "4d", 0, 0.249, 0.7476], ["Ir", "4e", 0.5, 0.2479, 0.5825]], "relaxed_in": "r²SCAN", "before_relaxation": {"source": "a calculated one from the Open Quantum Materials Database", "space_group": "Amm2", "cell": {"a": 4.408, "b": 5.52, "c": 9.537}, "sites": [["Ti", "2a", 0, 0, 0], ["Ti", "2b", 0.5, 0, 0.3328], ["Rh", "2a", 0, 0, 0.5], ["Ir", "2b", 0.5, 0, 0.8325], ["Ir", "4d", 0, 0.2497, 0.7487], ["Ir", "4e", 0.5, 0.2488, 0.5831]]}}, "notes_on_the_results": {"notes": ["Another structure of this formula, one from Alexandria in space group Pbam, lies 48 meV per atom below the crystal. That structure has a formation energy of −0.765 eV per atom and 14.2 Å³ per atom, and is listed with 16 atoms in its primitive cell. On its own mesh of k-points, that structure's gap is zero in r²SCAN.", "No lower state came from starting with parallel or opposed spins."]}, "run_times": {"relaxation_and_ground_state": ["The learned potential PET-MAD, first guess at the structure, which DFT may not use (8 atoms): 13 s on 4 vCPUs (AMD EPYC).", "r²SCAN single point, 9 runs (8 atoms): from 14 s (288 k-points, light settings) to 51 s (768 k-points) on 4 vCPUs (Intel Xeon), summing to 4.4 min.", "r²SCAN single point, 4 runs (16 atoms, spin-polarised, light settings): from 30 s (168 k-points) to 44 s (150 k-points) on 16 vCPUs (Intel Xeon), summing to 2.3 min.", "r²SCAN relaxation, 2 runs (8 atoms): 18 s (768 k-points, 3 steps) and 20 s (336 k-points, 4 steps) on 16 vCPUs (Intel Xeon).", "r²SCAN single point with band energies (8 atoms, 360 k-points, bands at 317 k-points): 21 s on 16 vCPUs (Intel Xeon).", "r²SCAN single point with density of states (8 atoms, 189 k-points, 1,512-point k-mesh for the density of states): 14 s on 16 vCPUs (Intel Xeon).", "r²SCAN+SOC single point with density of states (8 atoms, 189 k-points, 1,512-point k-mesh for the density of states): 30 s on 16 vCPUs (Intel Xeon).", "Together these used 82 vCPU-minutes."]}}